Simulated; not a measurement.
{"material": "amorphous SiO₂/largely crystalline HfO₂ with an oxide layer of 75% C and 25% Lu", "family": "dipole layers between amorphous silica and largely crystalline hafnia", "design": {"dopant": "Lu", "codopant": "C", "share": 75}, "added_cations_1e14_per_cm2": {"C": 5.44, "Lu": 1.81}, "method": "Learned potentials made this structure. NEP89 quenched the two films, and PET-MAD relaxed them, and then, with every mass set to 25 u, melted the middle of the stack at 5000 K, held it at 3200 K for 4.5 ps, cooled it to 1400 K in 9 ps and then to 100 K, and relaxed it. r²SCAN at 500 eV (PAW, Γ point, dipole correction) then relaxed it for up to 12 steps, towards 0.12 eV/Å. Atoms tagged 0 stayed where the potentials put them, and those tagged 2 moved as one body. The undoped stacks' and crystalline oxides' values were calculated beforehand in the DFT code, with the same PAW files. A threshold shift is the vacuum step of a blank, which is the same stack with a layer of HfO₂, less this stack's. In trials with C alone, no chain of bonds joined the silica to the hafnia in 12 of 16 cells. The shift of such a cell is that of two separate faces with the oxide between them, and not of a bonded gate stack. About half of the carbon was free CO₂.", "check_against_measurements": "This method missed its check: for six elements, differences between mean shifts were 0.32 V off, where 0.25 was allowed and predicting no change gives 0.44. That supports a large change's direction, and not its size. The other quantities are unchecked. No measured shift was compared for C. No measured shift was compared for Lu.", "limits": "There is no silicon channel, gate metal or fixed charge, and the layer was put at the interface by hand. The potentials have no explicit long-range electrostatics. PET-MAD's energies favour large dipoles more than r²SCAN's do, so it probably exaggerates differences between layers. The slab's free faces can set its gap. The melt's height is fixed by an assumed volume for each oxide, which the added thickness mostly repeats.", "note": "This is one small glass. Its step scatters from glass to glass by 0.6 to 1.2 V, depending on the layer, so only the mean of many is a prediction. A state's shares are as the DFT code divides it among the atoms, and another division would give other shares.", "zero_of_the_shifts": "The blank only adds HfO₂ to HfO₂, which should shift nothing, yet its vacuum step lies 0.26 ± 0.05 V from that of the stack with no layer, for an unknown cause. So the zero of these shifts is unsure by about that much, and those from the blank were mostly more negative than the measured ones.", "threshold_shift_of_all_cells_V": {"mean": -0.466, "standard_error": 0.112, "cells": 119, "mean_from_the_stack_with_no_layer": -0.196}, "r2SCAN": {"vacuum_step_hafnia_less_silica_eV": -1.322, "slab_gap_eV": 3.284, "highest_filled_state_shares": {"Si": 0.0, "O": 0.92, "Hf": 0.04, "C": 0.0, "Lu": 0.03}, "lowest_empty_state_shares": {"Si": 0.0, "O": 0.52, "Hf": 0.48, "C": 0.0, "Lu": 0.0}, "threshold_shift_V": 0.161, "largest_force_left_eV_per_angstrom": 0.555, "dopants": {"C": {"effective_coordination_number": 2.16, "oxygen_bond_angstrom": 1.181, "share_of_its_oxygens_on_Si": 0.0, "share_of_its_oxygens_on_Hf": 0.23}, "Lu": {"effective_coordination_number": 4.38, "oxygen_bond_angstrom": 2.147, "share_of_its_oxygens_on_Si": 0.11, "share_of_its_oxygens_on_Hf": 0.67}}, "Si_O_Si_bridges": 47, "oxygens_on_one_Si": 2, "O_O_bonds": 0}, "structure_from_the_learned_potentials": {"cell_angstrom": [10.5, 10.5, 30.0], "elements": "Si Si O O Si O Si O Si Si O O O O O O Si O O Si O O Si O O O O O Si O O O O Si O O Si Si O O Si O Si Si O O Si Si O O O O O O Si O O O O O O O Si O O Si O Si Si O O Si O O O O O O Hf O Hf O O O Hf O O O O O O O Hf O O Hf O O O Hf O Hf Hf Hf Hf O Hf O Hf Hf O Hf O O O O O Hf O O Hf Hf O O Hf Hf O O O O O O O O O Hf Hf O O O Hf O Hf Hf O O O C O C O C O Lu O O C O O O O C O O C O Lu", "tags": "01010000111000011101111001001111111001100001110001010110001110011110111022211112211121111122122211112122122121122121211221212111121112221121111211111111111111111111111", "positions_angstrom": [[4.026, 0.804, 5.993], [8.347, 3.554, 11.692], [7.85, 9.579, 5.147], [7.748, 6.542, 9.745], [6.425, 9.243, 5.905], [7.815, 1.216, 8.361], [9.622, 6.257, 5.822], [5.628, 2.714, 8.64], [4.949, 7.74, 11.105], [2.934, 2.366, 10.696], [1.392, 5.603, 11.947], [0.784, 2.546, 5.302], [5.471, 4.987, 5.353], [0.204, 5.222, 5.122], [9.85, 6.064, 7.441], [5.264, 7.531, 9.487], [6.874, 2.013, 9.407], [1.994, 9.531, 8.928], [6.724, 6.075, 7.414], [6.34, 6.399, 8.959], [0.355, 4.453, 9.717], [3.629, 3.656, 10.031], [0.788, 4.258, 11.297], [9.876, 7.841, 5.475], [8.093, 5.905, 5.313], [4.726, 9.335, 11.315], [2.8, 4.302, 5.241], [1.184, 4.244, 7.315], [7.698, 6.598, 11.373], [6.172, 0.897, 10.313], [1.169, 6.797, 8.901], [2.134, 1.659, 9.475], [7.886, 2.403, 12.729], [4.72, 3.992, 8.916], [5.658, 5.082, 9.584], [3.598, 0.368, 7.526], [8.024, 10.09, 8.27], [2.182, 7.019, 12.239], [6.27, 7.166, 11.858], [4.524, 2.376, 5.837], [1.084, 0.961, 5.605], [5.212, 10.276, 5.521], [9.383, 9.387, 5.717], [8.964, 9.163, 10.924], [9.93, 3.703, 11.943], [3.918, 1.344, 11.468], [1.238, 4.073, 5.703], [2.177, 0.593, 8.315], [4.113, 4.438, 7.494], [6.225, 0.412, 12.792], [6.049, 7.687, 5.506], [3.776, 6.88, 11.844], [2.629, 0.649, 5.125], [7.888, 9.416, 9.729], [7.822, 0.777, 13.009], [6.734, 9.429, 7.507], [9.28, 9.691, 7.322], [1.032, 0.646, 7.193], [7.802, 3.07, 10.229], [1.813, 3.029, 11.637], [1.736, 8.111, 11.153], [10.432, 10.447, 5.024], [4.257, 4.004, 5.937], [8.772, 10.425, 11.939], [7.848, 5.092, 11.96], [1.189, 8.301, 9.641], [10.267, 9.013, 10.002], [0.467, 5.274, 8.335], [5.24, 0.355, 11.503], [8.772, 7.758, 11.768], [6.73, 2.268, 18.233], [6.55, 6.152, 5.82], [5.394, 9.768, 24.164], [7.86, 8.349, 22.822], [2.845, 9.891, 24.278], [0.224, 7.7, 19.36], [0.235, 9.124, 16.765], [0.208, 1.126, 22.362], [1.304, 5.991, 18.815], [10.368, 9.919, 24.32], [9.696, 1.345, 23.968], [1.439, 6.523, 16.967], [0.074, 8.166, 22.22], [9.747, 1.237, 17.882], [9.463, 4.682, 23.835], [6.566, 5.229, 14.437], [7.404, 9.856, 20.662], [2.327, 6.625, 20.495], [6.772, 4.609, 19.759], [3.324, 4.934, 18.612], [2.956, 6.549, 24.205], [7.884, 4.497, 22.651], [0.318, 2.608, 18.949], [0.46, 3.008, 24.114], [8.329, 6.374, 24.295], [6.616, 9.953, 22.594], [4.952, 7.062, 19.606], [8.088, 7.62, 18.793], [5.238, 5.181, 22.084], [0.863, 9.587, 18.65], [5.424, 1.292, 22.359], [3.559, 8.36, 20.319], [4.099, 8.231, 23.716], [1.789, 3.004, 22.588], [3.173, 1.295, 20.276], [2.612, 8.258, 22.302], [1.501, 9.954, 22.671], [7.657, 8.297, 15.734], [4.151, 1.045, 23.968], [8.223, 0.693, 19.36], [0.014, 4.779, 22.131], [9.521, 8.024, 23.872], [0.269, 6.434, 24.176], [5.108, 8.468, 21.948], [2.69, 4.796, 22.361], [8.261, 6.478, 21.23], [5.677, 1.735, 24.976], [4.837, 4.895, 20.062], [9.811, 10.072, 19.892], [8.547, 2.954, 24.676], [6.825, 6.323, 22.778], [8.606, 4.573, 20.508], [7.935, 0.864, 23.247], [4.018, 1.946, 17.289], [4.219, 4.932, 23.87], [3.121, 3.668, 17.093], [4.25, 2.977, 20.279], [4.346, 10.293, 19.583], [1.542, 2.7, 20.562], [3.375, 3.009, 24.039], [5.921, 8.46, 14.206], [9.354, 3.528, 15.524], [1.867, 0.997, 18.646], [5.448, 6.761, 24.152], [2.629, 1.14, 22.447], [1.582, 6.458, 22.607], [3.77, 10.387, 17.426], [6.451, 2.519, 15.949], [5.907, 4.287, 24.656], [1.227, 3.65, 17.531], [1.903, 8.009, 15.707], [2.695, 8.69, 18.418], [8.946, 8.197, 20.348], [6.736, 2.802, 23.737], [3.825, 7.218, 15.835], [8.96, 2.568, 20.102], [4.053, 5.007, 15.887], [6.548, 2.375, 17.084], [9.535, 5.82, 15.224], [3.174, 1.892, 14.522], [5.567, 6.309, 16.853], [4.484, 6.204, 16.211], [5.087, 3.926, 13.22], [6.215, 8.012, 18.072], [7.629, 10.186, 17.834], [1.863, 7.5, 13.759], [6.768, 8.399, 14.968], [2.528, 2.775, 14.946], [1.979, 9.923, 20.678], [2.633, 9.821, 15.922], [10.203, 4.763, 19.279], [9.447, 4.675, 15.37], [3.817, 1.036, 14.127], [5.314, 9.479, 16.91], [5.825, 4.584, 13.825], [8.303, 0.422, 14.485], [9.03, 10.33, 16.322]]}, "structure_after_r2SCAN": {"cell_angstrom": [10.5, 10.5, 30.0], "elements": "Si Si O O Si O Si O Si Si O O O O O O Si O O Si O O Si O O O O O Si O O O O Si O O Si Si O O Si O Si Si O O Si Si O O O O O O Si O O O O O O O Si O O Si O Si Si O O Si O O O O O O Hf O Hf O O O Hf O O O O O O O Hf O O Hf O O O Hf O Hf Hf Hf Hf O Hf O Hf Hf O Hf O O O O O Hf O O Hf Hf O O Hf Hf O O O O O O O O O Hf Hf O O O Hf O Hf Hf O O O C O C O C O Lu O O C O O O O C O O C O Lu", "tags": "01010000111000011101111001001111111001100001110001010110001110011110111022211112211121111122122211112122122121122121211221212111121112221121111211111111111111111111111", "positions_angstrom": [[4.026, 0.804, 5.993], [8.312, 3.58, 11.683], [7.85, 9.579, 5.147], [7.749, 6.529, 9.758], [6.425, 9.243, 5.905], [7.815, 1.216, 8.361], [9.622, 6.257, 5.822], [5.628, 2.714, 8.64], [4.961, 7.759, 11.065], [2.919, 2.372, 10.659], [1.435, 5.532, 11.815], [0.784, 2.546, 5.302], [5.471, 4.987, 5.353], [0.204, 5.222, 5.122], [9.85, 6.064, 7.441], [5.289, 7.535, 9.459], [6.886, 2.03, 9.403], [1.996, 9.532, 8.926], [6.724, 6.075, 7.414], [6.352, 6.39, 8.956], [0.305, 4.415, 9.684], [3.596, 3.674, 10.005], [0.758, 4.201, 11.25], [9.876, 7.841, 5.475], [8.093, 5.905, 5.313], [4.71, 9.353, 11.237], [2.8, 4.302, 5.241], [1.184, 4.244, 7.315], [7.705, 6.628, 11.384], [6.234, 0.922, 10.353], [1.152, 6.795, 8.916], [2.113, 1.68, 9.442], [7.801, 2.423, 12.692], [4.716, 3.993, 8.915], [5.65, 5.084, 9.588], [3.598, 0.368, 7.526], [8.024, 10.09, 8.27], [2.209, 6.928, 12.161], [6.299, 7.272, 11.858], [4.524, 2.376, 5.837], [1.084, 0.961, 5.605], [5.212, 10.276, 5.521], [9.383, 9.387, 5.717], [8.964, 9.184, 10.932], [9.898, 3.699, 11.936], [3.928, 1.351, 11.382], [1.238, 4.073, 5.703], [2.177, 0.593, 8.315], [4.113, 4.438, 7.494], [6.161, 0.39, 12.807], [6.049, 7.687, 5.506], [3.807, 6.843, 11.768], [2.629, 0.649, 5.125], [7.906, 9.401, 9.721], [7.756, 0.803, 12.99], [6.734, 9.429, 7.507], [9.28, 9.691, 7.322], [1.032, 0.646, 7.193], [7.808, 3.113, 10.2], [1.77, 2.968, 11.606], [1.756, 8.084, 11.146], [10.432, 10.447, 5.024], [4.257, 4.004, 5.937], [8.722, 10.447, 11.938], [7.828, 5.119, 11.977], [1.187, 8.309, 9.648], [10.3, 9.076, 10.055], [0.467, 5.274, 8.335], [5.229, 0.361, 11.47], [8.802, 7.769, 11.759], [6.44, 1.65, 17.752], [6.55, 6.152, 5.82], [4.827, 9.158, 23.884], [7.293, 7.739, 22.541], [2.278, 9.282, 23.997], [-0.291, 7.126, 19.037], [-0.13, 8.561, 16.523], [-0.352, 0.537, 22.087], [0.772, 5.407, 18.51], [9.801, 9.31, 24.04], [9.129, 0.735, 23.687], [0.995, 5.923, 16.67], [-0.482, 7.541, 21.947], [9.441, 0.469, 17.715], [8.896, 4.073, 23.554], [6.005, 5.254, 14.041], [6.831, 9.244, 20.357], [1.789, 6.035, 20.199], [6.258, 3.978, 19.486], [2.838, 4.384, 18.326], [2.389, 5.94, 23.925], [7.317, 3.887, 22.37], [-0.131, 2.035, 18.675], [-0.107, 2.398, 23.834], [7.762, 5.765, 24.015], [6.049, 9.344, 22.314], [4.43, 6.514, 19.324], [7.544, 6.92, 18.511], [4.674, 4.574, 21.797], [0.354, 9.115, 18.441], [4.857, 0.683, 22.078], [3.006, 7.763, 20.018], [3.532, 7.622, 23.436], [1.222, 2.394, 22.308], [2.713, 0.729, 20.087], [2.045, 7.649, 22.021], [0.934, 9.345, 22.391], [6.949, 8.326, 14.934], [3.584, 0.435, 23.688], [7.77, 0.05, 19.114], [-0.558, 4.158, 21.85], [8.954, 7.414, 23.592], [-0.298, 5.825, 23.896], [4.541, 7.868, 21.679], [2.123, 4.187, 22.08], [7.741, 5.86, 20.976], [5.11, 1.126, 24.696], [4.34, 4.311, 19.758], [9.293, 9.435, 19.747], [7.98, 2.345, 24.396], [6.258, 5.714, 22.498], [8.098, 3.956, 20.23], [7.368, 0.255, 22.966], [3.54, 1.589, 16.914], [3.652, 4.322, 23.59], [2.603, 3.262, 16.716], [3.76, 2.406, 20.014], [3.847, 9.738, 19.368], [1.039, 2.126, 20.3], [2.808, 2.399, 23.759], [4.821, 8.542, 14.016], [8.815, 4.35, 15.522], [1.483, 0.469, 18.408], [4.881, 6.151, 23.872], [2.062, 0.531, 22.167], [1.016, 5.849, 22.327], [3.311, 10.053, 17.201], [6.043, 2.413, 15.596], [5.34, 3.678, 24.376], [0.727, 3.102, 17.265], [1.617, 7.59, 15.653], [2.181, 8.189, 18.101], [8.444, 7.533, 20.029], [6.17, 2.192, 23.456], [3.532, 6.815, 15.98], [8.476, 1.956, 19.774], [3.708, 4.614, 15.643], [6.218, 2.023, 16.664], [9.241, 6.466, 14.677], [2.57, 1.516, 14.177], [5.322, 5.749, 16.681], [4.192, 5.734, 16.111], [4.712, 3.693, 12.909], [5.713, 7.594, 17.852], [7.291, 9.469, 17.589], [1.838, 7.258, 13.695], [5.852, 8.463, 14.512], [1.962, 2.431, 14.603], [1.432, 9.328, 20.399], [2.227, 9.465, 15.714], [9.699, 4.18, 19.031], [9.032, 5.407, 15.11], [3.158, 0.626, 13.762], [4.899, 9.177, 16.736], [5.353, 4.479, 13.479], [8.231, 0.466, 14.468], [8.653, 9.704, 16.034]]}, "run_times": ["melt and quench of 2 cells with the learned potential PET-MAD, 64 runs (167 atoms): 2,391 to 5,762 s each on 4 vCPUs (AMD EPYC, Intel Xeon).", "r²SCAN relaxation, 122 runs (167 atoms): 195 to 1,183 s each on 16 vCPUs (AMD EPYC, Intel Xeon).", "HSE06 single point, 4 runs (167 atoms): 502 to 599 s each on 16 vCPUs (AMD EPYC).", "r²SCAN relaxation (167 atoms): 534 s on 16 vCPUs (AMD EPYC)."]}